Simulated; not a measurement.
{"formula": "RbSbH2Cl8", "space_group": "P-1", "property": "Bader charges", "method": {"name": "r²SCAN+rVV10, with Bader's analysis of the density", "program": "our DFT code", "known_error": "In our tests on over 100 crystals, our DFT code's and VASP's mean charges of an element differed by 0.01 e in the median, and by about 0.3 e at most, in perchlorates, where our DFT code's match a calculation with all the electrons."}, "notes": ["Sites are numbered by element in the order of the structure's list, and are given only where an element's atoms differ by 0.05 e or more.", "A Bader charge is not an oxidation state: in a salt it's usually smaller, and in an alloy it also counts how the atoms share the space.", "Our own script averages the atoms' charges, and gives any maximum of the density on a bond between two like atoms of a non-metal or metalloid to those atoms.", "The values leave out spin–orbit coupling.", "The remaining notes are on the crystal's structure and ground state.", "The gap of a halide in r²SCAN+rVV10 is typically 25 to 35% too narrow, by our tests."], "caution": "The crystal's structure or ground state is in some doubt; see the notes after the results.", "structure": {"cell": {"a": 6.144, "b": 6.212, "c": 8.971, "alpha": 76.86, "beta": 77.47, "gamma": 77.49}, "sites": [["Rb", "1a", 0, 0, 0], ["Sb", "1b", 0, 0, 0.5], ["H", "2i", 0.4727, 0.7058, 0.2685], ["Cl", "2i", 0.1711, 0.2101, 0.26], ["Cl", "2i", 0.0816, 0.2495, 0.6389], ["Cl", "2i", 0.3557, 0.7621, 0.5244], ["Cl", "2i", 0.5316, 0.6918, 0.1221]], "relaxed_in": "r²SCAN+rVV10", "starting_structure": "a calculated one from the Alexandria database"}, "values": {"mean_charges_e": {"Rb": 0.9, "Sb": 2.37, "H": 0.37, "Cl": -0.5}, "charges_of_unlike_sites_e": {"Cl1": -0.56, "Cl2": -0.54, "Cl3": -0.51, "Cl4": -0.39}, "mean_basin_volumes_Å3": {"Rb": 28.8, "Sb": 12.2, "H": 3.8, "Cl": 31.7}}, "ground_state": {"method": "r²SCAN+rVV10", "program": "our DFT code", "energy_above_hull_meV_per_atom": 32, "magnetic_order": "none"}, "notes_on_the_results": {"notes": ["The basins leave out 6% of the cell, where the density is under 0.001 electrons per bohr³.", "The remaining notes are on the crystal's structure and ground state.", "The crystal's relaxation moved far from the starting structure."]}, "run_times": {"this_property": ["Our DFT code, r²SCAN+rVV10 single point with Bader charges (12 atoms, 144 k-points): 16 s on 16 vCPUs (Intel Xeon)."]}}